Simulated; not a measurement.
{"formula": "K2BaPaTe4", "space_group": "P2/m", "property": "orbital make-up of the electronic states", "method": {"name": "r²SCAN+rVV10, with Löwdin's projections of the states", "program": "our DFT code", "known_error": "In our tests on 61 crystals, our DFT code and VASP agreed within 0.05 eV on a centre and 1 point on a share nine times in ten, but another choice of orbitals often changes a share by 10 to 60% of itself, and typically moves a centre by 0.1 eV, or by 0.3 for an early metal's d and 0.7 for a metal's p."}, "notes": ["Our DFT code projects the states on free atoms' orbitals, made orthogonal by Löwdin's method, and our own script averages over energy, so counts and shares are approximate.", "A shell's centre is the mean energy of the middle 80% of its filled states, over all its element's atoms, and its marks are the means around their 10% and 90% points. Its count includes its share of the bonds, so a formally empty shell has one too.", "Energies are from the valence-band top, and states are counted down to −12 eV, or −17 for K 3p, Ba 5p, Pa 6d, Te 5s and Te 5p. A shell may have gaps between its marks, so its centre is a mean and needn't be a level. Weight in a distant band can pull a mark far out, and the centre too.", "In reality the 5f states of Pa are much changed by spin–orbit coupling and by correlation, which are left out, so their figures are only a rough guide.", "The shares of the highest filled and the lowest empty state are means over any states that are degenerate with them. Those within 0.3 eV can differ, since a flatter band nearby can outweigh that state.", "The rest of the states lies in shells that aren't named, such as most elements' outer s, or in no orbital, as between the atoms. Most metals' empty p shells aren't projected on, so their neighbours' counts and shares take in part of that weight.", "The empty d shell of Ba is projected on for the shares, and not for the counts.", "The d shells of Ba and Pa are wide enough to take in part of the neighbours' states, so their weight in the filled states can be too high.", "These states are calculated without spin–orbit coupling, which would split Ba 5p and Te 5p.", "The remaining notes are on the crystal's structure and ground state.", "Few compounds of Pa have been made, so a missing competing phase is likelier than usual.", "A partly filled 5f shell has several states in r²SCAN, and a calculation can end in one that is up to 0.1 eV per atom above the lowest, with another gap and another ranking of the magnetic orders.", "With moments on an open 5f shell, the gap in r²SCAN+rVV10 was typically one to two thirds of HSE06's in our tests, both without spin–orbit coupling, which may narrow them.", "With spin–orbit coupling a gap in r²SCAN+rVV10 is usually too narrow, so it needn't be nearer the real one than the gap without.", "r²SCAN+rVV10 can choose the wrong magnetic order, or give one to a crystal that really has none."], "caution": "The crystal's structure or ground state is in some doubt; see the notes after the results.", "structure": {"cell": {"a": 8.351, "b": 4.716, "c": 8.477, "beta": 108.39}, "sites": [["K", "1a", 0, 0, 0], ["K", "1e", 0.5, 0.5, 0], ["Ba", "1f", 0, 0.5, 0.5], ["Pa", "1g", 0.5, 0, 0.5], ["Te", "2m", 0.2738, 0, 0.7242], ["Te", "2n", 0.2857, 0.5, 0.2845]], "relaxed_in": "r²SCAN+rVV10", "starting_structure": "a calculated one from the Alexandria database"}, "values": {"filled_shells": {"K 3p": {"electrons_per_atom": 6.0, "centre_eV": -14.31, "lower_mark_eV": -14.8, "upper_mark_eV": -13.8}, "Ba 5p": {"electrons_per_atom": 6.0, "centre_eV": -13.25, "lower_mark_eV": -13.3, "upper_mark_eV": -12.5}, "Pa 6d": {"electrons_per_atom": 2.4, "centre_eV": null, "lower_mark_eV": null, "upper_mark_eV": -1.9}, "Pa 5f": {"electrons_per_atom": 1.8, "centre_eV": -0.66, "lower_mark_eV": -2.0, "upper_mark_eV": 0.0}, "Te 5s": {"electrons_per_atom": 1.7, "centre_eV": -10.41, "lower_mark_eV": -11.0, "upper_mark_eV": -10.0}, "Te 5p": {"electrons_per_atom": 4.9, "centre_eV": -2.01, "lower_mark_eV": -3.1, "upper_mark_eV": -1.2}}, "shares_within_0.3_eV_of_the_valence_band_top_percent": {"Pa 5f": 99}, "shares_within_0.3_eV_of_the_conduction_band_bottom_percent": {"Pa 5f": 78, "Pa 6d": 11, "Te 5p": 5, "Ba 5d": 3, "the rest": 3}, "shares_of_the_highest_filled_state_percent": {"Pa 5f": 100}, "shares_of_the_lowest_empty_state_percent": {"Pa 5f": 89, "Pa 6d": 6, "Te 5p": 2, "Ba 5d": 1, "the rest": 2}}, "ground_state": {"method": "r²SCAN+rVV10", "program": "our DFT code", "energy_above_hull_meV_per_atom": 29, "magnetic_order": "antiferromagnetic"}, "notes_on_the_results": {"notes": ["Part of Pa 6d lies far down, among the s bands, which pull its lower mark down to −10.5 eV, and can pull its centre too, which comes out at −3.39 eV, so neither is given as a value.", "The highest energy at which K 3p holds most of the states is −13.82 eV, and the next band begins 0.40 eV above that. The highest energy at which Ba 5p holds most of the states is −13.07 eV, and the next band begins 1.90 eV above that.", "The remaining notes are on the crystal's structure and ground state.", "The ground state's moments on protactinium are the spins alone, without the orbital moments that spin–orbit coupling brings. The real moments on protactinium, and their order, may be quite different, or they may vanish."]}, "run_times": {"this_property": ["Our DFT code, r²SCAN+rVV10 single point with density of states, 2 runs (16 atoms, 72 k-points, 336-point k-mesh for the density of states, spin-polarised): 7.0 to 7.2 min each on 16 vCPUs (Intel Xeon).", "Of these, the runs added for the analysis of the shells (methods run: r²SCAN+rVV10) used 1.9 vCPU-hours.", "Of these, the runs added for the analysis of the band edges (methods run: r²SCAN+rVV10) used 1.9 vCPU-hours.", "A calculation may also rest on runs that weren't added for it."]}}